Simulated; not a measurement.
{"material": "amorphous Hf₀.₇Ti₀.₃O₁.₄₅N₀.₃₆ on monolayer WSe₂", "family": "amorphous insulators on monolayer channels", "design": {"channel": "WSe2", "host": "Hf", "guest": "Ti", "share": 0.3, "nitrogen": 0.2}, "what": "one periodic stack of amorphous Hf₀.₇Ti₀.₃O₁.₄₅N₀.₃₆ and monolayer WSe₂, with two interfaces", "formula": "Hf30Ti13W12H8N16O66Se24", "method": "A stack is periodic, with one perfect trigonal prismatic sheet of 12 formula units between the two faces of a film of the insulator. The film was melted and quenched alone by the learned potential PET-MAD, with every mass set to 25 u, and four hydrogens on each face, which extra anions balance (two H₂O in an oxide). Restraints kept it within 21 Å, the anions apart, and each hydrogen on an anion near its face. That potential, with D3's dispersion, laid the sheet on the film and set the stack's height. Then r²SCAN+rVV10 relaxed its atoms for up to about eight steps at Γ, and r²SCAN at one other k-point lined up the sheet and the film's middle by the potentials at their atoms. The insulator's edges are medians over 6 cells of the glass alone, which PET-MAD quenched and r²SCAN relaxed. They are from PBE0 with 1/ε∞ of exact exchange, in one snapshot of PET-MAD's zero-point and 300 K vibrations. The sheet is cut from the 2H crystal, as r²SCAN+rVV10 relaxes that. Its edges are the free sheet's in HSE06, each moved as spin–orbit coupling moves r²SCAN's. The code is our DFT code, but for the crystal, the spin–orbit shifts and the glass's ε∞, which are VASP's.", "check_against_measurements": {"summary": "This method failed its check, against 20 barriers for holes by photoemission on MoS₂ and WS₂ of one or more layers. A change of insulator was 1.31 eV off (root mean square), where 0.5 was allowed and predicting no change gives 1.28. The values were 1.0 eV off, and the worst, one each of TiO₂ and ZnO, 2.5 eV. Three changes of channel on silica were 0.95 eV off, against 0.57. Six conduction edges by internal photoemission were from 0.4 eV too low to 1.4 eV too high. These figures are from before hydrogen was tethered to the anions in the melt. The channel's gap, which the barrier for electrons subtracts, is unchecked, as are the density, the permittivity and the bonds.", "properties": {}}, "caveats": ["The barriers rest on the dipoles of the film's faces, which the potential and the assumed amount of hydrogen set, and the standard errors leave that out. The potential feels no long-range field, and nothing keeps a film unpolarised. So a stack's barriers are for the film's middle, between faces whose own can differ by 2 eV. An insulator that is grown on a sheet may meet it quite differently, and its screening of the sheet's gap isn't included.", "A stack has a gap if r²SCAN gives it over 0.3 eV at its one k-point. The others are averaged in, and the mean is unsound if they are the majority.", "By our own rule, a cell is partly crystallised if its cations' strongest Bragg peak is over half a perfect crystal's. Glassy ones have 0.15 to 0.4 of it, and some lie between.", "The hybrid's gaps of these glasses can miss those of real films by about 2 eV either way. Silica's is 9.9 eV against a measured 8.9 (Afanas'ev and Stesmans, 2000).", "The quick quench leaves defects in some films, such as molecules of water, or silicon with under four anions."], "this_stack": {"electron_barrier_ev": 0.787, "hole_barrier_ev": 1.545, "r2scan_gap_at_one_k_point_ev": 2.054}, "mean_of_all_stacks": {"electron_barrier_ev": 0.679, "hole_barrier_ev": 1.654, "percent_with_a_gap": 100.0}, "partly_crystallised": false, "strongest_bragg_peak_of_the_cations": 0.302, "closest_pair_across_without_hydrogen": {"atoms": "Se–O", "angstrom": 3.05}, "hydrogens_on_no_anion": 0, "oxygens_with_two_or_more_hydrogens": 0, "quench_ps": 14.1, "structure_from_learned_potential": {"lattice_angstrom": [[11.424, 0.0, 0.0], [-5.712, 9.894, 0.0], [0.0, 0.0, 24.077]], "sites_fractional": [["W", 0.1811, 0.6952, 0.066], ["Se", 0.8475, 0.3624, 0.997], ["Se", 0.8492, 0.3627, 0.1353], ["W", 0.3477, 0.0278, 0.0664], ["Se", 0.0145, 0.695, 0.9967], ["Se", 0.015, 0.6957, 0.1353], ["W", 0.1796, 0.1943, 0.0646], ["Se", 0.8485, 0.8619, 0.9968], ["Se", 0.8486, 0.8631, 0.135], ["W", 0.3475, 0.5295, 0.0656], ["Se", 0.0137, 0.1953, 0.9957], ["Se", 0.0148, 0.1955, 0.1344], ["W", 0.5146, 0.8629, 0.0663], ["Se", 0.1812, 0.5291, 0.9963], ["Se", 0.1808, 0.528, 0.135], ["W", 0.5161, 0.3648, 0.0662], ["Se", 0.182, 0.0271, 0.9965], ["Se", 0.1808, 0.0292, 0.1347], ["W", 0.6824, 0.6958, 0.0662], ["Se", 0.3489, 0.3632, 0.9969], ["Se", 0.3454, 0.3605, 0.133], ["W", 0.8479, 0.0289, 0.0656], ["Se", 0.5164, 0.6974, 0.9973], ["Se", 0.5142, 0.695, 0.135], ["W", 0.6828, 0.1959, 0.0666], ["Se", 0.3481, 0.862, 0.997], ["Se", 0.3474, 0.8616, 0.1354], ["W", 0.8481, 0.5292, 0.0663], ["Se", 0.5162, 0.1981, 0.9991], ["Se", 0.5145, 0.1962, 0.1352], ["W", 0.0144, 0.8615, 0.0658], ["Se", 0.6822, 0.5298, 0.9969], ["Se", 0.6815, 0.5295, 0.1357], ["W", 0.0144, 0.3621, 0.0655], ["Se", 0.6807, 0.0294, 0.9969], ["Se", 0.6818, 0.0287, 0.1354], ["Hf", 0.4178, 0.1682, 0.7233], ["Ti", 0.0699, 0.5683, 0.6664], ["N", 0.1068, 0.5121, 0.8258], ["Hf", 0.7162, 0.5007, 0.798], ["O", 0.6026, 0.4665, 0.8618], ["O", 0.5631, 0.3554, 0.3462], ["Hf", 0.2685, 0.5362, 0.7603], ["Hf", 0.9666, 0.8727, 0.5567], ["O", 0.1521, 0.2969, 0.318], ["O", 0.4831, 0.0494, 0.7744], ["Ti", 0.9084, 0.3645, 0.5823], ["O", 0.9129, 0.1836, 0.7466], ["Hf", 0.6071, 0.0449, 0.6353], ["O", 0.7917, 0.7288, 0.4137], ["N", 0.2548, 0.0292, 0.6666], ["O", 0.3996, 0.309, 0.6661], ["Hf", 0.1826, 0.0803, 0.4219], ["O", 0.1117, 0.6686, 0.4347], ["N", 0.4546, 0.6854, 0.5744], ["O", 0.7089, 0.3301, 0.5592], ["O", 0.4487, 0.6666, 0.4611], ["O", 0.1029, 0.1976, 0.6859], ["Ti", 0.3498, 0.8475, 0.7618], ["O", 0.9499, 0.4993, 0.5262], ["N", 0.9043, 0.5913, 0.361], ["O", 0.6519, 0.4649, 0.6574], ["O", 0.7445, 0.7869, 0.8621], ["O", 0.7485, 0.2068, 0.8424], ["Ti", 0.2852, 0.5264, 0.5999], ["O", 0.0764, 0.4151, 0.417], ["O", 0.6677, 0.2002, 0.4467], ["O", 0.5596, 0.1872, 0.6604], ["O", 0.3449, 0.4899, 0.3859], ["O", 0.6436, 0.8265, 0.7624], ["N", 0.3292, 0.8503, 0.4844], ["O", 0.4129, 0.5453, 0.8738], ["Hf", 0.3875, 0.3845, 0.33], ["O", 0.9915, 0.6639, 0.7118], ["O", 0.7722, 0.1269, 0.3487], ["O", 0.9928, 0.058, 0.37], ["Ti", 0.2779, 0.8961, 0.6365], ["O", 0.3833, 0.4197, 0.2511], ["O", 0.8899, 0.1264, 0.4469], ["O", 0.5813, 0.4783, 0.5479], ["O", 0.4671, 0.5596, 0.7762], ["Ti", 0.9829, 0.2678, 0.6773], ["O", 0.6917, 0.8654, 0.3685], ["N", 0.3542, 0.1222, 0.4642], ["Ti", 0.3273, 0.0071, 0.5259], ["Hf", 0.0577, 0.6557, 0.7897], ["N", 0.2183, 0.8479, 0.807], ["Ti", 0.0416, 0.5402, 0.3637], ["Ti", 0.6196, 0.9941, 0.3786], ["O", 0.4238, 0.9703, 0.5844], ["O", 0.5725, 0.5822, 0.3367], ["O", 0.444, 0.0705, 0.8837], ["O", 0.4186, 0.9073, 0.6838], ["O", 0.0553, 0.9677, 0.8651], ["Hf", 0.1307, 0.6913, 0.5215], ["Hf", 0.9854, 0.7529, 0.4148], ["O", 0.8562, 0.447, 0.7873], ["Hf", 0.9298, 0.3216, 0.8039], ["N", 0.3134, 0.1894, 0.3581], ["Ti", 0.0247, 0.15, 0.511], ["Hf", 0.5598, 0.7395, 0.8314], ["Hf", 0.2211, 0.1711, 0.622], ["O", 0.1944, 0.6774, 0.3377], ["O", 0.7493, 0.8205, 0.5213], ["O", 0.7344, 0.6387, 0.7389], ["Hf", 0.0876, 0.1495, 0.7701], ["O", 0.7117, 0.9637, 0.662], ["O", 0.954, 0.7101, 0.4966], ["Hf", 0.6207, 0.6652, 0.571], ["O", 0.3687, 0.1769, 0.5705], ["O", 0.8206, 0.2231, 0.6402], ["O", 0.6715, 0.4437, 0.4461], ["O", 0.9115, 0.6859, 0.8261], ["Hf", 0.5146, 0.5019, 0.7027], ["O", 0.8153, 0.6593, 0.5775], ["Hf", 0.2883, 0.8344, 0.3936], ["Hf", 0.5119, 0.6929, 0.3821], ["O", 0.4703, 0.0345, 0.3757], ["Hf", 0.8076, 0.9109, 0.4405], ["Hf", 0.4096, 0.3715, 0.8301], ["O", 0.6389, 0.6814, 0.6543], ["N", 0.0024, 0.9791, 0.4763], ["N", 0.26, 0.1331, 0.7782], ["O", 0.0498, 0.4262, 0.7247], ["O", 0.3817, 0.7246, 0.7979], ["O", 0.2099, 0.5564, 0.5236], ["O", 0.9085, 0.8404, 0.6471], ["O", 0.9304, 0.9416, 0.7633], ["Hf", 0.2441, 0.4655, 0.4597], ["Hf", 0.7762, 0.5109, 0.5179], ["O", 0.2285, 0.3508, 0.7866], ["Hf", 0.7101, 0.5377, 0.3734], ["O", 0.1814, 0.2666, 0.4691], ["N", 0.1577, 0.9086, 0.3861], ["O", 0.9039, 0.5083, 0.6331], ["Hf", 0.4875, 0.8344, 0.5159], ["Hf", 0.769, 0.8565, 0.7026], ["O", 0.1805, 0.6949, 0.613], ["O", 0.2103, 0.6769, 0.7263], ["O", 0.2814, 0.3772, 0.5818], ["Hf", 0.9736, 0.2413, 0.3664], ["O", 0.3389, 0.5274, 0.6804], ["O", 0.3271, 0.2208, 0.884], ["Ti", 0.7415, 0.1282, 0.4901], ["N", 0.6394, 0.9506, 0.4549], ["O", 0.0013, 0.1935, 0.8416], ["O", 0.9111, 0.2346, 0.5344], ["O", 0.4511, 0.8165, 0.3579], ["O", 0.9733, 0.3871, 0.3217], ["Hf", 0.5079, 0.2106, 0.4088], ["Ti", 0.9036, 0.8436, 0.83], ["N", 0.0437, 0.081, 0.5766], ["N", 0.1594, 0.8864, 0.5584], ["N", 0.5296, 0.3602, 0.7619], ["Hf", 0.5479, 0.3158, 0.6022], ["Ti", 0.5817, 0.0659, 0.84], ["O", 0.6457, 0.0248, 0.5535], ["Hf", 0.8338, 0.6361, 0.6628], ["Hf", 0.2504, 0.0357, 0.8481], ["O", 0.5731, 0.9141, 0.8604], ["N", 0.0722, 0.4201, 0.6217], ["H", 0.1512, 0.3612, 0.2921], ["H", 0.0009, 0.0281, 0.3336], ["H", 0.2979, 0.1259, 0.3255], ["H", 0.4612, 0.4913, 0.2331], ["H", 0.4703, 0.1424, 0.9111], ["H", 0.1535, 0.5347, 0.8636], ["H", 0.4036, 0.538, 0.9136], ["H", 0.0461, 0.2063, 0.8767]]}, "structure_after_r2scan": {"lattice_angstrom": [[11.424, 0.0, 0.0], [-5.712, 9.894, 0.0], [0.0, 0.0, 24.077]], "sites_fractional": [["W", 0.2567, 0.7269, 0.0633], ["Se", 0.9236, 0.3927, 0.993], ["Se", 0.9238, 0.3928, 0.1322], ["W", 0.423, 0.0591, 0.0628], ["Se", 0.0903, 0.7267, 0.9934], ["Se", 0.0894, 0.7255, 0.1326], ["W", 0.2562, 0.2257, 0.0622], ["Se", 0.923, 0.8922, 0.9936], ["Se", 0.9224, 0.8927, 0.1323], ["W", 0.4236, 0.5606, 0.0622], ["Se", 0.09, 0.2259, 0.9928], ["Se", 0.0907, 0.2262, 0.1321], ["W", 0.59, 0.8933, 0.0628], ["Se", 0.2547, 0.5603, 0.9937], ["Se", 0.2568, 0.5591, 0.1322], ["W", 0.5927, 0.3947, 0.062], ["Se", 0.2544, 0.0568, 0.994], ["Se", 0.2567, 0.0601, 0.1323], ["W", 0.7565, 0.7258, 0.0626], ["Se", 0.4242, 0.3931, 0.9933], ["Se", 0.4254, 0.3936, 0.1298], ["W", 0.9234, 0.0597, 0.0626], ["Se", 0.5906, 0.7276, 0.9931], ["Se", 0.5897, 0.726, 0.132], ["W", 0.7579, 0.2262, 0.0627], ["Se", 0.4228, 0.8925, 0.9936], ["Se", 0.4237, 0.8935, 0.1325], ["W", 0.9235, 0.5595, 0.0626], ["Se", 0.5918, 0.2269, 0.994], ["Se", 0.5909, 0.2271, 0.1317], ["W", 0.0891, 0.8919, 0.0634], ["Se", 0.7584, 0.561, 0.9924], ["Se", 0.7572, 0.5598, 0.1321], ["W", 0.0897, 0.3922, 0.0627], ["Se", 0.7567, 0.0592, 0.993], ["Se", 0.7572, 0.0597, 0.1322], ["Hf", 0.4087, 0.1721, 0.7262], ["Ti", 0.0511, 0.5645, 0.6666], ["N", 0.0987, 0.5188, 0.8265], ["Hf", 0.7073, 0.5114, 0.7999], ["O", 0.5951, 0.4886, 0.8626], ["O", 0.5327, 0.3379, 0.3592], ["Hf", 0.2562, 0.5408, 0.7612], ["Hf", 0.9655, 0.8702, 0.5615], ["O", 0.1154, 0.2593, 0.319], ["O", 0.4699, 0.0527, 0.7778], ["Ti", 0.8868, 0.3527, 0.5815], ["O", 0.899, 0.1875, 0.75], ["Hf", 0.5926, 0.0426, 0.6352], ["O", 0.7845, 0.7269, 0.4071], ["N", 0.245, 0.0262, 0.6703], ["O", 0.386, 0.307, 0.6689], ["Hf", 0.1484, 0.0541, 0.4248], ["O", 0.0918, 0.6445, 0.4374], ["N", 0.4267, 0.6685, 0.5725], ["O", 0.6932, 0.3217, 0.5645], ["O", 0.3994, 0.6538, 0.45], ["O", 0.0866, 0.1966, 0.6885], ["Ti", 0.338, 0.8514, 0.7631], ["O", 0.9315, 0.4818, 0.5244], ["N", 0.879, 0.568, 0.3622], ["O", 0.6362, 0.4653, 0.6576], ["O", 0.7366, 0.801, 0.8634], ["O", 0.7357, 0.21, 0.8449], ["Ti", 0.2629, 0.5156, 0.6016], ["O", 0.0401, 0.3876, 0.4178], ["O", 0.6345, 0.1998, 0.4544], ["O", 0.5488, 0.1864, 0.6644], ["O", 0.3102, 0.4549, 0.3852], ["O", 0.6318, 0.8334, 0.7633], ["N", 0.3102, 0.8363, 0.4883], ["O", 0.3981, 0.5547, 0.8729], ["Hf", 0.3582, 0.3514, 0.331], ["O", 0.9681, 0.6516, 0.7134], ["O", 0.7431, 0.0973, 0.345], ["O", 0.9553, 0.0253, 0.3728], ["Ti", 0.2671, 0.8933, 0.6407], ["O", 0.3415, 0.3674, 0.2513], ["O", 0.8621, 0.1103, 0.4467], ["O", 0.5619, 0.4659, 0.5512], ["O", 0.4561, 0.5682, 0.7758], ["Ti", 0.965, 0.2656, 0.6797], ["O", 0.6462, 0.8265, 0.3686], ["N", 0.3198, 0.1032, 0.4676], ["Ti", 0.3101, 0.9944, 0.5286], ["Hf", 0.0444, 0.6586, 0.7907], ["N", 0.2054, 0.8514, 0.8081], ["Ti", 0.0116, 0.5129, 0.3647], ["Ti", 0.5863, 0.9623, 0.3708], ["O", 0.411, 0.9798, 0.5888], ["O", 0.5394, 0.5557, 0.3335], ["O", 0.4351, 0.081, 0.8878], ["O", 0.4142, 0.9084, 0.6857], ["O", 0.0493, 0.9857, 0.8644], ["Hf", 0.1179, 0.6763, 0.5245], ["Hf", 0.9598, 0.7248, 0.4194], ["O", 0.8447, 0.4531, 0.7943], ["Hf", 0.919, 0.3266, 0.8068], ["N", 0.2821, 0.1565, 0.36], ["Ti", 0.9953, 0.1334, 0.5132], ["Hf", 0.5497, 0.747, 0.8325], ["Hf", 0.2071, 0.1702, 0.6243], ["O", 0.1679, 0.6478, 0.34], ["O", 0.6694, 0.7861, 0.5087], ["O", 0.7205, 0.6426, 0.7386], ["Hf", 0.0761, 0.1539, 0.7729], ["O", 0.7007, 0.9625, 0.6599], ["O", 0.9477, 0.7028, 0.5032], ["Hf", 0.5938, 0.6498, 0.5709], ["O", 0.3506, 0.1727, 0.5725], ["O", 0.8019, 0.2199, 0.6428], ["O", 0.6847, 0.4795, 0.4525], ["O", 0.9013, 0.6974, 0.8254], ["Hf", 0.4998, 0.5027, 0.7037], ["O", 0.7928, 0.6699, 0.5766], ["Hf", 0.2619, 0.8078, 0.3958], ["Hf", 0.4612, 0.6602, 0.3713], ["O", 0.4392, 0.0065, 0.3779], ["Hf", 0.7745, 0.8921, 0.4375], ["Hf", 0.4011, 0.3828, 0.8314], ["O", 0.6203, 0.6817, 0.6546], ["N", 0.9647, 0.9573, 0.4817], ["N", 0.2456, 0.133, 0.7784], ["O", 0.0328, 0.4288, 0.7266], ["O", 0.371, 0.7298, 0.798], ["O", 0.1836, 0.5333, 0.5246], ["O", 0.8981, 0.8389, 0.6506], ["O", 0.916, 0.9471, 0.7644], ["Hf", 0.2099, 0.4449, 0.4581], ["Hf", 0.7667, 0.5099, 0.5254], ["O", 0.2203, 0.3564, 0.7871], ["Hf", 0.6882, 0.5289, 0.3746], ["O", 0.1497, 0.2468, 0.4706], ["N", 0.13, 0.8819, 0.3915], ["O", 0.8923, 0.5194, 0.6271], ["Hf", 0.4754, 0.8141, 0.5102], ["Hf", 0.7539, 0.8561, 0.7032], ["O", 0.1714, 0.6852, 0.6146], ["O", 0.1952, 0.6831, 0.7269], ["O", 0.2611, 0.3653, 0.5863], ["Hf", 0.9416, 0.2143, 0.3664], ["O", 0.3216, 0.5252, 0.6811], ["O", 0.3274, 0.23, 0.8833], ["Ti", 0.7124, 0.1166, 0.4884], ["N", 0.6122, 0.9482, 0.4472], ["O", 0.9944, 0.2057, 0.8446], ["O", 0.8828, 0.2169, 0.5355], ["O", 0.4176, 0.7967, 0.346], ["O", 0.9427, 0.3611, 0.3221], ["Hf", 0.4687, 0.1758, 0.4107], ["Ti", 0.8948, 0.8552, 0.8313], ["N", 0.0302, 0.0748, 0.5789], ["N", 0.1479, 0.8761, 0.5649], ["N", 0.5189, 0.3672, 0.7645], ["Hf", 0.5299, 0.3076, 0.6049], ["Ti", 0.5691, 0.0712, 0.8435], ["O", 0.6205, 0.0081, 0.5508], ["Hf", 0.8171, 0.6357, 0.6635], ["Hf", 0.2406, 0.0395, 0.848], ["O", 0.5574, 0.9174, 0.8633], ["N", 0.0499, 0.4127, 0.6235], ["H", 0.1157, 0.3157, 0.289], ["H", 0.9607, 0.9912, 0.3368], ["H", 0.2467, 0.0867, 0.3289], ["H", 0.4105, 0.4288, 0.2263], ["H", 0.4542, 0.1682, 0.9027], ["H", 0.1473, 0.5428, 0.864], ["H", 0.3779, 0.5484, 0.9121], ["H", 0.0369, 0.2139, 0.8802]]}, "definitions": "The barrier for holes is the channel's valence edge less the insulator's, and that for electrons is the insulator's conduction edge less the channel's. By our own rule, the glass's valence edge passes over one filled level for every 20 anions, which in oxides usually puts it 0.2 to 0.7 eV under the highest, and with nitrogen can put it further. Its conduction edge passes over up to as many empty levels that are spread over fewer than ten atoms.", "run_times": ["r²SCAN and HSE06 on the channel in our DFT code, 2 runs (3 to 12 atoms): 24 to 45 s each on 16 vCPUs (AMD EPYC, Intel Xeon).", "melt, quench and vibrations of the glass with PET-MAD, 6 runs (104 atoms): 2,166 to 2,610 s each on 4 vCPUs (AMD EPYC).", "r²SCAN relaxation of the glass in our DFT code, 6 runs (104 atoms): 320 to 1,186 s each on 16 vCPUs (AMD EPYC, Intel Xeon).", "levels of the glass in our DFT code, once with HSE06 and twice with dielectric-dependent PBE0, 6 runs (104 atoms): 427 to 773 s each on 16 vCPUs (AMD EPYC, Intel Xeon).", "melt and quench of the film with PET-MAD, 16 runs (133 atoms): 2,144 to 3,457 s each on 4 vCPUs (AMD EPYC).", "relaxation of the sheet on the film with PET-MAD and D3, 16 runs (169 atoms): 366 to 717 s each on 4 vCPUs (AMD EPYC).", "r²SCAN+rVV10 relaxation of the stack in our DFT code, 16 runs (169 atoms): 132 to 255 s each on 16 vCPUs (AMD EPYC, Intel Xeon)."]}